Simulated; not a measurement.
{"material": "amorphous SiO₂/largely crystalline HfO₂ with an oxide layer of 75% Li and 25% Pb", "family": "dipole layers between amorphous silica and largely crystalline hafnia", "design": {"dopant": "Li", "codopant": "Pb", "share": 25}, "added_cations_1e14_per_cm2": {"Li": 5.44, "Pb": 1.81}, "method": "Learned potentials made this structure. NEP89 quenched the two films, and PET-MAD relaxed them, and then, with every mass set to 25 u, melted the middle of the stack at 5000 K, held it at 3200 K for 4.5 ps, cooled it to 1400 K in 9 ps and then to 100 K, and relaxed it. r²SCAN at 500 eV (PAW, Γ point, dipole correction) then relaxed it for up to 12 steps, towards 0.12 eV/Å. Atoms tagged 0 stayed where the potentials put them, and those tagged 2 moved as one body. The undoped stacks' and crystalline oxides' values were calculated beforehand in the DFT code, with the same PAW files. A threshold shift is the vacuum step of a blank, which is the same stack with a layer of HfO₂, less this stack's.", "check_against_measurements": "This method missed its check: for six elements, differences between mean shifts were 0.32 V off, where 0.25 was allowed and predicting no change gives 0.44. That supports a large change's direction, and not its size. The other quantities are unchecked. No measured shift was compared for Li. No measured shift was compared for Pb.", "limits": "There is no silicon channel, gate metal or fixed charge, and the layer was put at the interface by hand. The potentials have no explicit long-range electrostatics. PET-MAD's energies favour large dipoles more than r²SCAN's do, so it probably exaggerates differences between layers. The slab's free faces can set its gap. The melt's height is fixed by an assumed volume for each oxide, which the added thickness mostly repeats.", "note": "This is one small glass. Its step scatters from glass to glass by 0.6 to 1.2 V, depending on the layer, so only the mean of many is a prediction. A state's shares are as the DFT code divides it among the atoms, and another division would give other shares.", "zero_of_the_shifts": "The blank only adds HfO₂ to HfO₂, which should shift nothing, yet its vacuum step lies 0.26 ± 0.05 V from that of the stack with no layer, for an unknown cause. So the zero of these shifts is unsure by about that much, and those from the blank were mostly more negative than the measured ones.", "threshold_shift_of_all_cells_V": {"mean": -0.996, "standard_error": 0.079, "cells": 126, "mean_from_the_stack_with_no_layer": -0.726}, "r2SCAN": {"vacuum_step_hafnia_less_silica_eV": -1.411, "slab_gap_eV": 4.253, "highest_filled_state_shares": {"O": 0.76, "Si": 0.01, "Hf": 0.04, "Li": 0.01, "Pb": 0.18}, "lowest_empty_state_shares": {"O": 0.4, "Si": 0.02, "Hf": 0.05, "Li": 0.02, "Pb": 0.51}, "threshold_shift_V": -0.446, "largest_force_left_eV_per_angstrom": 0.061, "dopants": {"Li": {"effective_coordination_number": 3.2, "oxygen_bond_angstrom": 1.948, "share_of_its_oxygens_on_Si": 0.62, "share_of_its_oxygens_on_Hf": 0.56}, "Pb": {"effective_coordination_number": 4.91, "oxygen_bond_angstrom": 2.552, "share_of_its_oxygens_on_Si": 0.36, "share_of_its_oxygens_on_Hf": 0.73}}, "Si_O_Si_bridges": 43, "oxygens_on_one_Si": 10, "O_O_bonds": 0}, "structure_from_the_learned_potentials": {"cell_angstrom": [10.5, 10.5, 28.0], "elements": "O O Si O Si O O O O O Si Si O O O O O O O Si O O Si O O O O O Si O O O O Si O Si O Si O O Si O O O Si O O O Si O Si Si Si Si Si O O O O O O O O O Si Si Si Si O Si O Si Hf O O O Hf Hf O O O O O O Hf Hf O O O O O O O O O O O O O O O Hf Hf O O Hf Hf O O Hf Hf O O O Hf O O Hf Hf Hf O Hf O O O O O Hf O O Hf Hf O Hf O O O O Hf Hf O O Hf Hf Li O Li O O Pb Li Pb O Li Li O Li", "tags": "0001001101111000001110110011010100000101011001001011111111001111100000001122122121212221211112212222221121111222212211221121211222112111121211121111111111111", "positions_angstrom": [[3.497, 2.172, 6.266], [4.709, 10.22, 8.593], [0.591, 2.062, 8.628], [7.449, 2.582, 9.257], [2.102, 1.363, 6.276], [1.678, 7.81, 5.168], [0.788, 2.128, 10.216], [3.092, 3.366, 10.772], [9.574, 1.588, 8.284], [8.381, 0.6, 10.644], [6.075, 3.391, 9.159], [8.901, 6.449, 12.046], [5.614, 3.815, 10.627], [1.025, 2.388, 5.61], [9.637, 4.157, 6.359], [4.038, 8.484, 5.82], [7.383, 0.137, 8.235], [5.687, 0.768, 6.426], [4.834, 8.388, 10.495], [4.248, 4.392, 11.295], [9.594, 7.907, 12.54], [10.448, 8.305, 8.901], [4.627, 10.013, 10.184], [9.429, 6.243, 10.525], [1.365, 6.654, 7.548], [8.922, 6.267, 7.979], [8.0, 8.207, 9.743], [2.336, 7.732, 9.818], [2.509, 8.99, 5.926], [0.842, 8.563, 14.535], [2.26, 10.498, 5.401], [1.058, 3.944, 12.185], [4.19, 7.248, 8.196], [8.236, 1.189, 9.103], [9.948, 6.637, 5.633], [6.011, 10.142, 7.567], [7.526, 5.428, 5.939], [3.879, 7.239, 9.781], [5.747, 3.474, 6.34], [3.302, 10.014, 13.443], [4.978, 2.168, 6.88], [4.381, 4.473, 12.883], [7.339, 6.665, 12.424], [4.911, 2.234, 8.523], [9.001, 5.64, 6.487], [5.259, 1.544, 14.922], [5.216, 6.1, 6.3], [1.629, 1.094, 7.824], [0.625, 5.093, 13.23], [0.963, 3.523, 7.988], [2.415, 10.423, 12.158], [9.15, 7.266, 9.227], [7.145, 0.327, 11.746], [1.731, 2.749, 11.37], [0.658, 8.079, 13.007], [4.069, 5.873, 10.587], [3.348, 8.099, 15.875], [3.176, 10.414, 10.734], [6.573, 4.87, 8.393], [2.074, 9.091, 7.478], [6.403, 0.358, 17.37], [5.748, 0.399, 10.919], [7.892, 1.833, 15.496], [6.382, 5.445, 17.038], [6.786, 1.142, 14.528], [6.244, 4.941, 6.786], [4.938, 7.596, 6.828], [1.471, 7.997, 8.474], [6.199, 8.6, 7.1], [1.042, 6.544, 5.949], [1.518, 5.007, 5.666], [0.704, 3.779, 6.385], [10.028, 9.241, 18.73], [7.882, 2.891, 18.52], [6.412, 6.643, 21.017], [9.912, 4.12, 20.827], [6.306, 4.222, 18.702], [8.162, 5.528, 21.309], [8.157, 9.407, 22.763], [8.183, 0.004, 19.173], [6.412, 4.119, 20.825], [4.51, 8.026, 18.386], [2.911, 6.643, 21.018], [9.891, 10.475, 17.155], [4.661, 5.529, 21.309], [1.16, 0.28, 21.295], [8.165, 6.968, 22.829], [8.144, 5.381, 19.168], [9.911, 1.4, 21.009], [0.943, 4.627, 14.722], [6.483, 8.129, 16.953], [9.517, 5.285, 12.986], [4.706, 5.404, 19.276], [4.659, 9.408, 22.767], [4.661, 6.967, 22.832], [8.515, 7.996, 18.47], [6.408, 9.371, 20.813], [4.66, 4.154, 22.778], [9.912, 6.646, 21.007], [4.659, 1.712, 22.824], [9.912, 9.374, 20.811], [6.412, 8.118, 22.4], [4.817, 6.936, 16.583], [4.651, 10.44, 19.236], [2.911, 9.369, 20.813], [8.048, 6.64, 17.091], [9.742, 4.158, 18.647], [2.938, 10.418, 17.085], [4.797, 3.035, 18.325], [1.16, 5.528, 21.308], [9.912, 8.116, 22.394], [1.162, 4.154, 22.78], [1.161, 1.712, 22.826], [1.458, 0.988, 15.318], [2.911, 8.117, 22.4], [2.91, 1.395, 21.008], [1.2, 0.196, 19.147], [2.366, 9.696, 15.158], [9.911, 2.862, 22.407], [6.411, 2.861, 22.405], [10.098, 2.569, 17.393], [8.262, 1.267, 17.407], [8.16, 4.154, 22.781], [3.37, 5.465, 16.941], [2.909, 4.119, 20.824], [1.207, 8.185, 18.332], [1.197, 9.319, 12.066], [4.659, 0.279, 21.293], [1.156, 6.967, 22.829], [6.411, 1.395, 21.011], [7.212, 8.143, 14.094], [3.107, 4.259, 18.574], [8.161, 1.712, 22.828], [1.189, 1.253, 17.263], [2.334, 2.807, 17.463], [8.53, 7.343, 15.292], [1.129, 4.955, 19.053], [1.16, 9.407, 22.766], [2.95, 9.205, 18.707], [8.161, 0.282, 21.294], [5.65, 7.074, 14.645], [6.828, 10.005, 14.744], [6.357, 9.324, 18.638], [2.911, 2.861, 22.403], [5.742, 5.712, 13.334], [9.573, 5.248, 16.974], [9.01, 9.223, 11.006], [1.3, 6.575, 12.862], [1.984, 1.49, 12.381], [3.516, 2.999, 14.724], [4.706, 1.283, 17.908], [1.272, 6.424, 16.355], [7.156, 1.409, 12.941], [6.714, 7.932, 10.992], [10.013, 3.759, 15.698], [7.345, 9.321, 12.255], [5.411, 10.182, 15.93]]}, "structure_after_r2SCAN": {"cell_angstrom": [10.5, 10.5, 28.0], "elements": "O O Si O Si O O O O O Si Si O O O O O O O Si O O Si O O O O O Si O O O O Si O Si O Si O O Si O O O Si O O O Si O Si Si Si Si Si O O O O O O O O O Si Si Si Si O Si O Si Hf O O O Hf Hf O O O O O O Hf Hf O O O O O O O O O O O O O O O Hf Hf O O Hf Hf O O Hf Hf O O O Hf O O Hf Hf Hf O Hf O O O O O Hf O O Hf Hf O Hf O O O O Hf Hf O O Hf Hf Li O Li O O Pb Li Pb O Li Li O Li", "tags": "0001001101111000001110110011010100000101011001001011111111001111100000001122122121212221211112212222221121111222212211221121211222112111121211121111111111111", "positions_angstrom": [[3.497, 2.172, 6.266], [4.709, 10.22, 8.593], [0.591, 2.062, 8.628], [7.446, 2.58, 9.248], [2.102, 1.363, 6.276], [1.678, 7.81, 5.168], [0.801, 2.187, 10.212], [3.118, 3.45, 10.739], [9.574, 1.588, 8.284], [8.416, 0.628, 10.634], [6.075, 3.392, 9.155], [8.972, 6.556, 12.076], [5.634, 3.828, 10.623], [1.025, 2.388, 5.61], [9.637, 4.157, 6.359], [4.038, 8.484, 5.82], [7.383, 0.137, 8.235], [5.687, 0.768, 6.426], [4.826, 8.449, 10.513], [4.287, 4.453, 11.279], [9.674, 8.036, 12.508], [10.448, 8.305, 8.901], [4.646, 10.071, 10.184], [9.456, 6.289, 10.547], [1.365, 6.654, 7.548], [8.922, 6.267, 7.979], [7.994, 8.216, 9.733], [2.341, 7.756, 9.818], [2.509, 8.99, 5.926], [0.989, 8.721, 14.491], [2.26, 10.498, 5.401], [1.095, 4.08, 12.133], [4.19, 7.248, 8.196], [8.236, 1.189, 9.103], [9.948, 6.637, 5.633], [6.011, 10.142, 7.567], [7.526, 5.428, 5.939], [3.891, 7.29, 9.782], [5.747, 3.474, 6.34], [3.389, 10.151, 13.375], [4.978, 2.168, 6.88], [4.421, 4.581, 12.859], [7.418, 6.772, 12.467], [4.911, 2.234, 8.523], [9.001, 5.64, 6.487], [5.375, 1.723, 14.914], [5.216, 6.1, 6.3], [1.629, 1.094, 7.824], [0.748, 5.248, 13.19], [0.963, 3.523, 7.988], [2.46, 10.565, 12.119], [9.151, 7.273, 9.228], [7.172, 0.408, 11.732], [1.749, 2.857, 11.339], [0.739, 8.226, 12.97], [4.126, 5.926, 10.566], [3.513, 8.36, 15.905], [3.205, 10.539, 10.693], [6.573, 4.87, 8.393], [2.074, 9.091, 7.478], [6.63, 0.639, 17.286], [5.78, 0.458, 10.897], [8.034, 2.07, 15.388], [6.595, 5.716, 16.976], [6.894, 1.333, 14.486], [6.244, 4.941, 6.786], [4.938, 7.596, 6.828], [1.471, 7.997, 8.474], [6.199, 8.6, 7.1], [1.042, 6.544, 5.949], [1.518, 5.007, 5.666], [0.704, 3.779, 6.385], [10.24, 9.569, 18.648], [8.103, 3.206, 18.41], [6.637, 6.984, 20.927], [10.137, 4.461, 20.737], [6.516, 4.502, 18.63], [8.386, 5.869, 21.219], [8.382, 9.748, 22.673], [8.416, 0.355, 19.084], [6.637, 4.46, 20.736], [4.728, 8.337, 18.369], [3.136, 6.983, 20.929], [10.104, 10.776, 17.053], [4.886, 5.87, 21.219], [1.385, 0.621, 21.205], [8.39, 7.309, 22.739], [8.359, 5.705, 19.076], [10.136, 1.74, 20.919], [1.14, 4.809, 14.672], [6.675, 8.397, 16.907], [9.629, 5.436, 13.041], [4.918, 5.719, 19.17], [4.884, 9.749, 22.677], [4.886, 7.308, 22.742], [8.725, 8.334, 18.406], [6.633, 9.712, 20.724], [4.884, 4.495, 22.688], [10.136, 6.986, 20.917], [4.884, 2.053, 22.734], [10.136, 9.715, 20.722], [6.637, 8.458, 22.31], [4.994, 7.183, 16.599], [4.864, 10.771, 19.144], [3.136, 9.71, 20.723], [8.239, 6.929, 17.07], [9.95, 4.458, 18.555], [3.144, 10.713, 16.99], [5.007, 3.309, 18.31], [1.385, 5.869, 21.218], [10.136, 8.457, 22.304], [1.387, 4.495, 22.69], [1.386, 2.052, 22.736], [1.657, 1.222, 15.224], [3.136, 8.458, 22.31], [3.135, 1.736, 20.918], [1.412, 0.529, 19.057], [2.501, 9.89, 15.113], [10.136, 3.202, 22.317], [6.636, 3.202, 22.316], [10.316, 2.872, 17.296], [8.478, 1.569, 17.303], [8.385, 4.495, 22.692], [3.569, 5.705, 16.862], [3.134, 4.459, 20.734], [1.411, 8.51, 18.246], [1.247, 9.465, 12.022], [4.884, 0.62, 21.204], [1.381, 7.308, 22.74], [6.636, 1.736, 20.921], [7.303, 8.317, 14.094], [3.327, 4.53, 18.502], [8.386, 2.053, 22.738], [1.404, 1.545, 17.169], [2.569, 3.089, 17.339], [8.68, 7.564, 15.241], [1.346, 5.247, 18.94], [1.384, 9.748, 22.676], [3.17, 9.52, 18.624], [8.386, 0.623, 21.204], [5.736, 7.266, 14.644], [6.964, 10.199, 14.718], [6.576, 9.639, 18.563], [3.136, 3.202, 22.314], [5.776, 5.867, 13.334], [9.776, 5.542, 16.891], [9.016, 9.269, 10.974], [1.393, 6.731, 12.791], [2.016, 1.616, 12.363], [3.541, 3.125, 14.706], [4.93, 1.577, 17.787], [1.463, 6.652, 16.311], [7.208, 1.539, 12.875], [6.726, 7.974, 11.01], [10.14, 4.062, 15.623], [7.371, 9.404, 12.24], [5.546, 10.399, 15.907]]}, "run_times": ["melt and quench of 2 cells with the learned potential PET-MAD, 64 runs (157 atoms): 3,296 to 5,521 s each on 4 vCPUs (AMD EPYC, Intel Xeon).", "r²SCAN relaxation, 126 runs (157 atoms): 100 to 691 s each on 16 vCPUs (AMD EPYC, Intel Xeon).", "HSE06 single point, 4 runs (157 atoms): 333 to 671 s each on 16 vCPUs (AMD EPYC, Intel Xeon)."]}